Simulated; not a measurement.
{"material": "amorphous SiO₂/largely crystalline HfO₂ with an oxide layer of 75% Sn and 25% W", "family": "dipole layers between amorphous silica and largely crystalline hafnia", "design": {"dopant": "Sn", "codopant": "W", "share": 25}, "added_cations_1e14_per_cm2": {"Sn": 5.44, "W": 1.81}, "method": "Learned potentials made this structure. NEP89 quenched the two films, and PET-MAD relaxed them, and then, with every mass set to 25 u, melted the middle of the stack at 5000 K, held it at 3200 K for 4.5 ps, cooled it to 1400 K in 9 ps and then to 100 K, and relaxed it. r²SCAN at 500 eV (PAW, Γ point, dipole correction) then relaxed it for up to 12 steps, towards 0.12 eV/Å. Atoms tagged 0 stayed where the potentials put them, and those tagged 2 moved as one body. The undoped stacks' and crystalline oxides' values were calculated beforehand in the DFT code, with the same PAW files. A threshold shift is the vacuum step of a blank, which is the same stack with a layer of HfO₂, less this stack's.", "check_against_measurements": "This method missed its check: for six elements, differences between mean shifts were 0.32 V off, where 0.25 was allowed and predicting no change gives 0.44. That supports a large change's direction, and not its size. The other quantities are unchecked. No measured shift was compared for Sn. No measured shift was compared for W.", "limits": "There is no silicon channel, gate metal or fixed charge, and the layer was put at the interface by hand. The potentials have no explicit long-range electrostatics. PET-MAD's energies favour large dipoles more than r²SCAN's do, so it probably exaggerates differences between layers. The slab's free faces can set its gap. The melt's height is fixed by an assumed volume for each oxide, which the added thickness mostly repeats.", "note": "This is one small glass. Its step scatters from glass to glass by 0.6 to 1.2 V, depending on the layer, so only the mean of many is a prediction. A state's shares are as the DFT code divides it among the atoms, and another division would give other shares.", "zero_of_the_shifts": "The blank only adds HfO₂ to HfO₂, which should shift nothing, yet its vacuum step lies 0.26 ± 0.05 V from that of the stack with no layer, for an unknown cause. So the zero of these shifts is unsure by about that much, and those from the blank were mostly more negative than the measured ones. This layer's mean shift is negative from the blank and positive from the stack with no layer, so the calculation doesn't show which way it moves a threshold.", "threshold_shift_of_all_cells_V": {"mean": -0.111, "standard_error": 0.076, "cells": 116, "mean_from_the_stack_with_no_layer": 0.153}, "r2SCAN": {"vacuum_step_hafnia_less_silica_eV": -1.56, "slab_gap_eV": 2.621, "highest_filled_state_shares": {"O": 0.96, "Si": 0.0, "Hf": 0.04, "Sn": 0.0, "W": 0.0}, "lowest_empty_state_shares": {"O": 0.57, "Si": 0.01, "Hf": 0.04, "Sn": 0.37, "W": 0.01}, "threshold_shift_V": 0.506, "largest_force_left_eV_per_angstrom": 0.118, "dopants": {"Sn": {"effective_coordination_number": 5.04, "oxygen_bond_angstrom": 2.043, "share_of_its_oxygens_on_Si": 0.2, "share_of_its_oxygens_on_Hf": 0.5}, "W": {"effective_coordination_number": 4.02, "oxygen_bond_angstrom": 1.805, "share_of_its_oxygens_on_Si": 0.0, "share_of_its_oxygens_on_Hf": 0.56}}, "Si_O_Si_bridges": 46, "oxygens_on_one_Si": 4, "O_O_bonds": 0}, "structure_from_the_learned_potentials": {"cell_angstrom": [10.5, 10.5, 30.0], "elements": "O Si O O O Si Si Si Si O O Si O O Si O O Si O O O Si O O O O O Si Si Si O O O O O Si O Si O Si O O O Si Si O O O Si Si O O Si O Si O O O O O O Si O O Si O O O O O O Si Hf O O Hf O Hf O Hf O O Hf O Hf O O O O O Hf Hf Hf O O Hf O O O Hf O Hf O Hf O O O O Hf Hf Hf Hf O Hf O O O Hf O O O O O Hf O Hf O O O O Hf O O O O Hf O O O O O Hf O O O Sn O O Sn O Sn O O O O O O O O W O O W Sn O Sn O Sn O O", "tags": "00010110100001111010110111100011010001011100000110011110100001100101011122221121112222111111222122112222111122111222211221212211111221112122221111111111111111111111111111", "positions_angstrom": [[9.705, 2.914, 5.422], [5.353, 4.503, 6.832], [2.316, 9.972, 5.946], [6.209, 3.64, 10.736], [0.91, 6.389, 7.762], [9.508, 6.74, 11.874], [6.14, 0.568, 13.236], [0.956, 6.766, 6.163], [1.958, 7.306, 11.69], [6.154, 0.969, 8.028], [7.594, 1.298, 5.86], [10.492, 2.656, 8.572], [0.578, 3.699, 7.476], [7.206, 8.624, 10.324], [4.968, 2.651, 11.072], [1.62, 7.333, 10.105], [2.3, 10.085, 10.179], [9.18, 1.547, 6.198], [4.767, 10.109, 10.414], [6.654, 5.392, 6.453], [1.163, 3.724, 11.817], [3.378, 9.94, 11.351], [1.204, 1.643, 8.95], [10.218, 0.39, 13.464], [7.246, 1.632, 16.538], [5.492, 1.614, 12.181], [9.441, 5.096, 12.061], [7.882, 5.614, 7.458], [3.874, 9.891, 6.483], [2.011, 6.292, 8.948], [0.456, 7.328, 12.348], [6.481, 6.196, 10.158], [5.508, 2.968, 6.315], [2.672, 5.895, 12.065], [10.183, 0.298, 5.849], [0.75, 9.684, 6.412], [4.953, 0.424, 5.78], [7.689, 7.218, 9.713], [9.308, 1.839, 7.797], [2.475, 4.488, 11.277], [10.436, 0.203, 10.623], [3.735, 3.543, 11.616], [0.666, 5.363, 5.34], [6.073, 1.426, 6.462], [3.725, 6.947, 6.645], [9.153, 5.271, 6.614], [5.13, 4.514, 8.453], [2.278, 4.857, 9.685], [10.083, 3.711, 11.437], [10.303, 4.247, 6.155], [4.221, 5.457, 6.188], [9.984, 3.548, 9.819], [1.02, 0.099, 9.411], [8.299, 10.426, 11.76], [6.33, 4.701, 9.551], [3.804, 10.355, 8.047], [9.422, 2.345, 11.981], [2.442, 7.147, 5.709], [4.506, 8.368, 6.408], [0.769, 9.697, 8.045], [0.193, 8.203, 5.946], [7.547, 9.016, 11.871], [6.262, 9.505, 12.745], [7.91, 7.113, 8.109], [4.909, 0.551, 8.997], [3.032, 8.477, 12.025], [7.689, 4.542, 8.68], [4.488, 1.967, 9.687], [3.37, 6.848, 8.242], [3.066, 0.5, 12.59], [9.175, 6.887, 10.287], [9.676, 0.729, 11.968], [0.938, 6.478, 24.222], [0.929, 2.476, 22.654], [0.937, 5.001, 22.838], [4.436, 1.224, 24.234], [8.053, 0.452, 19.088], [2.913, 10.269, 18.39], [2.687, 5.328, 24.654], [1.25, 2.138, 20.508], [9.995, 1.181, 20.397], [7.866, 3.307, 18.963], [6.185, 3.887, 23.128], [6.187, 0.076, 24.66], [0.934, 1.221, 24.234], [7.933, 10.255, 22.84], [6.2, 1.074, 20.741], [0.95, 3.854, 19.525], [7.349, 8.363, 18.833], [4.411, 6.083, 18.993], [2.702, 4.9, 19.436], [4.56, 2.221, 20.434], [7.936, 6.477, 24.224], [4.432, 7.725, 22.646], [0.936, 10.256, 22.832], [9.588, 4.728, 19.445], [2.684, 2.518, 24.608], [7.931, 2.477, 22.648], [9.514, 8.799, 17.636], [10.038, 0.029, 18.603], [6.188, 7.767, 24.602], [7.935, 1.226, 24.232], [4.436, 10.252, 22.845], [2.686, 3.886, 23.132], [9.39, 3.61, 21.053], [4.511, 2.595, 15.571], [2.896, 3.537, 21.003], [7.937, 5.866, 19.094], [6.185, 9.139, 23.13], [9.685, 9.142, 23.118], [6.203, 10.013, 19.32], [6.151, 4.968, 19.376], [1.594, 2.234, 14.967], [4.436, 6.472, 24.229], [2.679, 7.77, 24.599], [9.678, 2.522, 24.61], [7.931, 7.727, 22.639], [0.984, 7.832, 20.504], [1.288, 1.451, 18.378], [9.687, 5.332, 24.652], [4.435, 5.001, 22.839], [9.858, 4.079, 17.487], [9.686, 7.772, 24.589], [4.355, 7.548, 20.561], [4.432, 2.473, 22.649], [2.684, 9.138, 23.124], [2.703, 8.812, 21.101], [4.849, 0.989, 18.506], [2.584, 6.356, 20.786], [6.194, 8.894, 21.021], [8.011, 7.446, 20.514], [9.687, 0.078, 24.65], [6.186, 5.326, 24.652], [9.94, 6.401, 20.49], [2.914, 0.999, 20.273], [8.049, 2.009, 20.537], [2.681, 0.075, 24.653], [6.166, 6.409, 20.796], [7.935, 5.004, 22.837], [0.938, 7.726, 22.635], [6.182, 2.518, 24.603], [9.684, 3.889, 23.133], [6.118, 3.65, 20.93], [9.642, 8.846, 20.92], [6.277, 4.484, 17.147], [0.728, 2.713, 16.712], [6.206, 9.636, 17.118], [3.362, 0.383, 16.445], [4.287, 4.163, 16.733], [8.358, 7.734, 12.537], [3.118, 1.13, 14.492], [2.54, 8.513, 17.038], [4.334, 9.007, 19.115], [8.252, 9.58, 15.391], [1.454, 6.445, 18.506], [7.658, 7.004, 16.316], [1.172, 9.406, 19.114], [4.387, 3.611, 18.85], [5.038, 0.368, 14.479], [7.858, 8.598, 16.872], [2.287, 4.153, 17.243], [10.059, 0.899, 16.74], [2.199, 6.797, 16.82], [8.98, 0.936, 14.967], [9.332, 2.92, 15.357], [5.406, 0.894, 16.464], [0.994, 6.688, 15.624], [7.998, 3.433, 16.836], [3.775, 6.024, 16.166], [7.389, 1.309, 13.865]]}, "structure_after_r2SCAN": {"cell_angstrom": [10.5, 10.5, 30.0], "elements": "O Si O O O Si Si Si Si O O Si O O Si O O Si O O O Si O O O O O Si Si Si O O O O O Si O Si O Si O O O Si Si O O O Si Si O O Si O Si O O O O O O Si O O Si O O O O O O Si Hf O O Hf O Hf O Hf O O Hf O Hf O O O O O Hf Hf Hf O O Hf O O O Hf O Hf O Hf O O O O Hf Hf Hf Hf O Hf O O O Hf O O O O O Hf O Hf O O O O Hf O O O O Hf O O O O O Hf O O O Sn O O Sn O Sn O O O O O O O O W O O W Sn O Sn O Sn O O", "tags": "00010110100001111010110111100011010001011100000110011110100001100101011122221121112222111111222122112222111122111222211221212211111221112122221111111111111111111111111111", "positions_angstrom": [[9.705, 2.914, 5.422], [5.353, 4.503, 6.832], [2.316, 9.972, 5.946], [6.21, 3.627, 10.728], [0.91, 6.389, 7.762], [9.526, 6.679, 11.871], [6.209, 0.498, 13.133], [0.956, 6.766, 6.163], [1.959, 7.281, 11.686], [6.154, 0.969, 8.028], [7.594, 1.298, 5.86], [10.492, 2.656, 8.572], [0.578, 3.699, 7.476], [7.287, 8.612, 10.282], [4.972, 2.64, 11.065], [1.616, 7.327, 10.105], [2.318, 10.092, 10.17], [9.18, 1.547, 6.198], [4.798, 10.078, 10.385], [6.654, 5.392, 6.453], [1.176, 3.667, 11.795], [3.412, 9.896, 11.312], [1.204, 1.643, 8.95], [10.366, 0.371, 13.374], [7.461, 1.487, 16.431], [5.519, 1.589, 12.153], [9.465, 5.045, 12.078], [7.882, 5.614, 7.458], [3.874, 9.891, 6.483], [2.011, 6.292, 8.948], [0.459, 7.3, 12.345], [6.496, 6.186, 10.169], [5.508, 2.968, 6.315], [2.657, 5.865, 12.065], [10.183, 0.298, 5.849], [0.75, 9.684, 6.412], [4.953, 0.424, 5.78], [7.72, 7.181, 9.708], [9.308, 1.839, 7.797], [2.474, 4.462, 11.268], [10.428, 0.155, 10.555], [3.747, 3.533, 11.619], [0.666, 5.363, 5.34], [6.073, 1.426, 6.462], [3.725, 6.947, 6.645], [9.153, 5.271, 6.614], [5.13, 4.514, 8.453], [2.274, 4.853, 9.684], [10.094, 3.669, 11.432], [10.303, 4.247, 6.155], [4.221, 5.457, 6.188], [9.98, 3.548, 9.814], [1.043, 0.093, 9.386], [8.366, 10.357, 11.785], [6.33, 4.696, 9.548], [3.804, 10.355, 8.047], [9.427, 2.292, 11.935], [2.442, 7.147, 5.709], [4.506, 8.368, 6.408], [0.769, 9.697, 8.045], [0.193, 8.203, 5.946], [7.604, 8.955, 11.835], [6.286, 9.439, 12.64], [7.91, 7.113, 8.109], [4.909, 0.551, 8.997], [3.05, 8.442, 11.996], [7.689, 4.542, 8.68], [4.468, 1.954, 9.692], [3.37, 6.848, 8.242], [3.143, 0.449, 12.554], [9.197, 6.81, 10.283], [9.737, 0.689, 11.914], [1.292, 6.099, 23.999], [1.283, 2.097, 22.431], [1.291, 4.622, 22.615], [4.789, 0.845, 24.011], [8.359, 0.184, 18.855], [3.209, 9.96, 18.247], [3.041, 4.948, 24.431], [1.556, 1.839, 20.305], [10.306, 0.878, 20.167], [8.2, 3.055, 18.738], [6.539, 3.508, 22.905], [6.541, -0.303, 24.437], [1.288, 0.842, 24.011], [8.287, 9.875, 22.617], [6.525, 0.735, 20.547], [1.284, 3.551, 19.279], [7.698, 8.092, 18.566], [4.733, 5.792, 18.748], [3.038, 4.611, 19.266], [4.891, 1.89, 20.218], [8.29, 6.098, 24.002], [4.786, 7.346, 22.423], [1.289, 9.877, 22.609], [9.925, 4.446, 19.258], [3.038, 2.139, 24.385], [8.285, 2.098, 22.425], [9.82, 8.628, 17.31], [10.332, -0.2, 18.35], [6.542, 7.388, 24.379], [8.289, 0.846, 24.009], [4.79, 9.873, 22.622], [3.039, 3.506, 22.909], [9.758, 3.27, 20.828], [4.724, 2.438, 15.476], [3.228, 3.205, 20.786], [8.275, 5.589, 18.891], [6.539, 8.76, 22.907], [10.038, 8.763, 22.895], [6.528, 9.71, 19.102], [6.496, 4.664, 19.18], [1.815, 2.191, 14.89], [4.79, 6.093, 24.006], [3.033, 7.391, 24.376], [10.032, 2.142, 24.387], [8.285, 7.348, 22.416], [1.316, 7.523, 20.269], [1.61, 1.193, 18.18], [10.04, 4.953, 24.429], [4.789, 4.622, 22.616], [10.183, 3.918, 17.26], [10.04, 7.393, 24.366], [4.697, 7.228, 20.335], [4.786, 2.094, 22.426], [3.038, 8.759, 22.901], [3.041, 8.492, 20.851], [5.158, 0.714, 18.355], [2.954, 6.031, 20.622], [6.567, 8.546, 20.784], [8.34, 7.162, 20.276], [10.041, -0.302, 24.427], [6.54, 4.946, 24.43], [10.276, 6.089, 20.302], [3.214, 0.692, 20.092], [8.351, 1.71, 20.306], [3.035, -0.304, 24.43], [6.49, 6.078, 20.584], [8.289, 4.625, 22.614], [1.292, 7.347, 22.412], [6.536, 2.139, 24.38], [10.038, 3.51, 22.91], [6.487, 3.29, 20.702], [9.968, 8.519, 20.696], [6.589, 4.365, 16.959], [1.07, 2.565, 16.669], [6.48, 9.437, 16.903], [3.564, 0.213, 16.353], [4.621, 4.051, 16.576], [8.364, 7.662, 12.518], [3.281, 1.009, 14.451], [2.85, 8.257, 16.866], [4.677, 8.711, 18.911], [8.49, 9.473, 15.159], [1.79, 6.245, 18.385], [7.938, 6.854, 15.963], [1.443, 9.153, 18.91], [4.727, 3.325, 18.641], [5.152, 0.208, 14.391], [8.138, 8.421, 16.598], [2.621, 4.08, 17.093], [10.235, 0.9, 16.6], [2.503, 6.539, 16.653], [9.091, 0.899, 14.842], [9.383, 2.886, 15.062], [5.645, 0.721, 16.326], [1.259, 6.442, 15.503], [8.272, 3.295, 16.633], [4.08, 5.848, 15.904], [7.438, 1.221, 13.802]]}, "run_times": ["melt and quench of 2 cells with the learned potential PET-MAD, 64 runs (170 atoms): 2,104 to 5,144 s each on 4 vCPUs (AMD EPYC, Intel Xeon).", "r²SCAN relaxation, 128 runs (170 atoms): 124 to 938 s each on 16 vCPUs (AMD EPYC, Intel Xeon).", "HSE06 single point, 3 runs (170 atoms): 432 to 1,078 s each on 16 vCPUs (AMD EPYC, Intel Xeon)."]}